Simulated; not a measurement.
{"formula": "La3NiInS7", "space_group": "P6_3", "property": "infrared spectrum", "method": {"name": "r²SCAN, from the harmonic vibrations at Γ and the Born charges, with those charges from Berry phases, and with the electronic permittivity in HSE06", "program": "dft", "known_error": "In our tests of r²SCAN on 200 measured infrared and Raman lines of 41 crystals, half of the frequencies were within 1.6% and nine in ten within 7%, soft ones worst, but no intensity was compared with a measurement; none of those tests was on a magnet."}, "notes": ["By symmetry, the optical modes are 12E2, seen in Raman spectra alone; 11A + 11E1, seen in both Raman and infrared spectra; and 12B, seen in neither.", "Only a few kinds of bond are examined in naming a mode's motion, so it may also stretch others.", "The lines are at their harmonic, transverse frequencies. Stability away from Γ wasn't calculated. Intensities are areas, averaged over directions and for a mole of the formula as it's written. A relative one has the largest as 100, and is null where symmetry forbids the line. Brackets give the direction of the field that is absorbed. Only the main shares of the kinetic energy are given.", "The remaining notes are on the crystal's structure and ground state.", "r²SCAN can choose the wrong magnetic order, or give one to a crystal that really has none."], "caution": "Some of these results are doubtful; see the notes after them.", "structure": {"cell": {"a": 10.111, "c": 6.391}, "sites": [["La", "6c", 0.1541, 0.3734, 0], ["Ni", "2a", 0, 0, 0.3247], ["In", "2b", "1/3", "2/3", 0.4296], ["S", "2b", "1/3", "2/3", 0.806], ["S", "6c", 0.0809, 0.5642, 0.2648], ["S", "6c", 0.0939, 0.2203, 0.5874]], "relaxed_in": "r²SCAN", "starting_structure": "a measured one from the Crystallography Open Database"}, "values": {"infrared_active_lines": 22, "strongest_line_cm-1": 180, "its_intensity_km_per_mol": 1061, "total_intensity_km_per_mol": 5537, "highest_polar_longitudinal_frequency_cm-1": 370, "lines": [{"frequency_cm-1": 43, "symmetry": "A (∥ c)", "relative_intensity": 0, "raman_active": true, "kinetic_energy": "La 85%"}, {"frequency_cm-1": 68, "symmetry": "E2", "relative_intensity": null, "raman_active": true, "kinetic_energy": "In 57%, La 26%, S 17%"}, {"frequency_cm-1": 70, "symmetry": "E1 (⊥ c)", "relative_intensity": 0, "raman_active": true, "kinetic_energy": "La 71%, In 18%"}, {"frequency_cm-1": 71, "symmetry": "E2", "relative_intensity": null, "raman_active": true, "kinetic_energy": "La 77%, S 17%"}, {"frequency_cm-1": 75, "symmetry": "B", "relative_intensity": null, "raman_active": false, "kinetic_energy": "La 88%"}, {"frequency_cm-1": 78, "symmetry": "A (∥ c)", "relative_intensity": 2, "raman_active": true, "kinetic_energy": "Ni 61%, S 25%"}, {"frequency_cm-1": 80, "symmetry": "B", "relative_intensity": null, "raman_active": false, "kinetic_energy": "La 52%, In 34%"}, {"frequency_cm-1": 83, "symmetry": "E1 (⊥ c)", "relative_intensity": 1, "raman_active": true, "kinetic_energy": "In 41%, La 39%, S 16%"}, {"frequency_cm-1": 91, "symmetry": "E2", "relative_intensity": null, "raman_active": true, "kinetic_energy": "La 83%"}, {"frequency_cm-1": 98, "symmetry": "E1 (⊥ c)", "relative_intensity": 6, "raman_active": true, "kinetic_energy": "La 52%, Ni 29%"}, {"frequency_cm-1": 105, "symmetry": "E2", "relative_intensity": null, "raman_active": true, "kinetic_energy": "La 65%, S 23%"}, {"frequency_cm-1": 122, "symmetry": "A (∥ c)", "relative_intensity": 7, "raman_active": true, "kinetic_energy": "In 46%, La 35%, S 16%"}, {"frequency_cm-1": 125, "symmetry": "E1 (⊥ c)", "relative_intensity": 21, "raman_active": true, "kinetic_energy": "La 53%, S 29%, Ni 15%"}, {"frequency_cm-1": 130, "symmetry": "E2", "relative_intensity": null, "raman_active": true, "kinetic_energy": "Ni 65%, S 24%"}, {"frequency_cm-1": 131, "symmetry": "B", "relative_intensity": null, "raman_active": false, "kinetic_energy": "La 72%, Ni 23%"}, {"frequency_cm-1": 136, "symmetry": "B", "relative_intensity": null, "raman_active": false, "kinetic_energy": "La 38%, In 31%, Ni 15%"}, {"frequency_cm-1": 156, "symmetry": "B", "relative_intensity": null, "raman_active": false, "kinetic_energy": "S 69%, Ni 23%"}, {"frequency_cm-1": 158, "symmetry": "A (∥ c)", "relative_intensity": 25, "raman_active": true, "kinetic_energy": "S 64%, La 32%"}, {"frequency_cm-1": 164, "symmetry": "A (∥ c)", "relative_intensity": 56, "raman_active": true, "kinetic_energy": "S 69%, Ni 22%", "motion": "stretches Ni–S"}, {"frequency_cm-1": 168, "symmetry": "B", "relative_intensity": null, "raman_active": false, "kinetic_energy": "La 34%, S 32%, Ni 24%"}, {"frequency_cm-1": 171, "symmetry": "E1 (⊥ c)", "relative_intensity": 49, "raman_active": true, "kinetic_energy": "S 88%"}, {"frequency_cm-1": 172, "symmetry": "E2", "relative_intensity": null, "raman_active": true, "kinetic_energy": "S 75%, Ni 20%", "motion": "stretches Ni–S"}, {"frequency_cm-1": 178, "symmetry": "A (∥ c)", "relative_intensity": 17, "raman_active": true, "kinetic_energy": "La 64%, S 30%"}, {"frequency_cm-1": 180, "symmetry": "E1 (⊥ c)", "relative_intensity": 100, "raman_active": true, "kinetic_energy": "S 73%, Ni 20%"}, {"frequency_cm-1": 183, "symmetry": "E2", "relative_intensity": null, "raman_active": true, "kinetic_energy": "S 80%"}, {"frequency_cm-1": 199, "symmetry": "A (∥ c)", "relative_intensity": 38, "raman_active": true, "kinetic_energy": "S 85%"}, {"frequency_cm-1": 204, "symmetry": "E2", "relative_intensity": null, "raman_active": true, "kinetic_energy": "S 94%"}, {"frequency_cm-1": 206, "symmetry": "E1 (⊥ c)", "relative_intensity": 32, "raman_active": true, "kinetic_energy": "S 81%, Ni 16%", "motion": "stretches Ni–S"}, {"frequency_cm-1": 217, "symmetry": "E2", "relative_intensity": null, "raman_active": true, "kinetic_energy": "S 96%"}, {"frequency_cm-1": 221, "symmetry": "E1 (⊥ c)", "relative_intensity": 20, "raman_active": true, "kinetic_energy": "S 92%"}, {"frequency_cm-1": 223, "symmetry": "B", "relative_intensity": null, "raman_active": false, "kinetic_energy": "S 91%", "motion": "stretches Ni–S"}, {"frequency_cm-1": 229, "symmetry": "A (∥ c)", "relative_intensity": 0, "raman_active": true, "kinetic_energy": "S 90%"}, {"frequency_cm-1": 230, "symmetry": "B", "relative_intensity": null, "raman_active": false, "kinetic_energy": "S 95%"}, {"frequency_cm-1": 233, "symmetry": "E2", "relative_intensity": null, "raman_active": true, "kinetic_energy": "S 89%"}, {"frequency_cm-1": 244, "symmetry": "E1 (⊥ c)", "relative_intensity": 85, "raman_active": true, "kinetic_energy": "S 87%"}, {"frequency_cm-1": 249, "symmetry": "B", "relative_intensity": null, "raman_active": false, "kinetic_energy": "S 95%"}, {"frequency_cm-1": 266, "symmetry": "A (∥ c)", "relative_intensity": 7, "raman_active": true, "kinetic_energy": "S 96%", "motion": "stretches Ni–S"}, {"frequency_cm-1": 267, "symmetry": "B", "relative_intensity": null, "raman_active": false, "kinetic_energy": "S 96%"}, {"frequency_cm-1": 283, "symmetry": "E2", "relative_intensity": null, "raman_active": true, "kinetic_energy": "S 97%"}, {"frequency_cm-1": 287, "symmetry": "E1 (⊥ c)", "relative_intensity": 18, "raman_active": true, "kinetic_energy": "S 94%"}, {"frequency_cm-1": 313, "symmetry": "E1 (⊥ c)", "relative_intensity": 18, "raman_active": true, "kinetic_energy": "S 86%", "motion": "stretches In–S"}, {"frequency_cm-1": 321, "symmetry": "E2", "relative_intensity": null, "raman_active": true, "kinetic_energy": "S 83%, In 16%", "motion": "stretches In–S"}, {"frequency_cm-1": 323, "symmetry": "A (∥ c)", "relative_intensity": 0, "raman_active": true, "kinetic_energy": "S 97%", "motion": "stretches In–S"}, {"frequency_cm-1": 327, "symmetry": "B", "relative_intensity": null, "raman_active": false, "kinetic_energy": "S 96%", "motion": "stretches In–S"}, {"frequency_cm-1": 355, "symmetry": "B", "relative_intensity": null, "raman_active": false, "kinetic_energy": "S 86%", "motion": "stretches In–S"}, {"frequency_cm-1": 355, "symmetry": "A (∥ c)", "relative_intensity": 20, "raman_active": true, "kinetic_energy": "S 86%", "motion": "stretches In–S"}]}, "ground_state": {"method": "r²SCAN", "program": "dft", "energy_above_hull_meV_per_atom": 8, "magnetic_order": "antiferromagnetic"}, "notes_on_the_results": {"notes": ["The field's k-mesh was a little too coarse. So HSE06's response is corrected by half of the change that PBEsol+U shows from that mesh to a converged one, since HSE06's electronic permittivity changed by about that share in our tests. Uncorrected, the mean electronic permittivity is 6.23. In our tests HSE06's electronic permittivity was 5% below the measured one in MnO, and 7 to 25% below PBEsol+U's in four oxides.", "The second strongest line, at 244 cm⁻¹, is 85% as strong as the strongest, so a small error could make them change places.", "The Born charges, as means over directions and each element's atoms, are 4.30 for La, 1.49 for Ni, 2.81 for In and −2.46 for S. A line's dipole needn't follow from the mean Born charges, since their principal values run from 3.43 to 5.50 for La, from 0.98 to 2.51 for Ni and from −3.10 to −1.80 for S.", "The remaining notes are on the crystal's structure and ground state.", "Without a U, the gap in r²SCAN of a compound with moments on an open d shell can be several times too narrow."]}, "run_times": {"this_property": ["r²SCAN finite-difference Γ-point phonons with their ground state (24 atoms, 45 k-points, spin-polarised): 31 min on 16 vCPUs (AMD EPYC).", "r²SCAN single point with Berry-phase polarisation, 25 runs (24 atoms, 45 k-points, spin-polarised): 2.3 to 4.0 min each on 16 vCPUs (AMD EPYC), summing to 82 min.", "HSE06 single point (24 atoms, 12 k-points, spin-polarised): 89 s on 16 vCPUs (AMD EPYC).", "HSE06 DFPT permittivity and Born charges with their ground state (24 atoms, 12 k-points, spin-polarised): 33 min on 32 vCPUs (AMD EPYC).", "PBEsol+U single point (24 atoms, 36 k-points, spin-polarised): 54 s on 4 vCPUs (AMD EPYC).", "PBEsol+U single point (24 atoms, 96 k-points, spin-polarised): 38 s on 16 vCPUs (AMD EPYC).", "PBEsol+U single point with band energies, 2 runs (24 atoms, 96 k-points, spin-polarised): 66 s (bands at 32 k-points) and 68 s (bands at 35 k-points) on 16 vCPUs (AMD EPYC).", "PBEsol+U DFPT permittivity and Born charges with their ground state (24 atoms, 12 k-points, spin-polarised): 3.0 min on 16 vCPUs (AMD EPYC).", "PBEsol+U DFPT permittivity and Born charges with their ground state (24 atoms, 45 k-points, 288-point k-mesh for the field's response in a reduced basis, spin-polarised): 8.4 min on 32 vCPUs (AMD EPYC).", "Together these used 54 vCPU-hours."]}}